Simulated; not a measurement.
{"formula": "Ba2YZrO6", "space_group": "Fm-3m", "property": "plasma frequency and Fermi velocity", "method": {"name": "r²SCAN", "program": "The DFT code and BoltzTraP2 26.3.1", "known_error": "In our tests on 28 metals, its plasma frequencies missed the measured ones by 13% in the median and were mostly too high, most of all in the magnets Fe and FeSn, at 1.7 and 2.6 times the measured."}, "notes": ["BoltzTraP2 interpolated the bands from 286 irreducible k-points. The sums over the Fermi surface are at 300 K, without spin–orbit coupling. The plasma frequency is Drude's, unscreened. All electrons are taken to have one mean free path λ, which isn't calculated. Correlations that make electrons heavier are left out.", "These are the figures of the magnetic order that is given, and can change much with that order.", "The remaining notes are on the crystal's structure and ground state.", "r²SCAN can give a metal moments that are too large, or that the real one lacks, and can choose the wrong order."], "caution": "The crystal's structure or ground state is in some doubt; see the notes after the results.", "values": {"plasma_frequency_eV": 1.87, "rms_fermi_velocity_1e5_m_per_s": 2.08, "resistivity_times_mean_free_path_1e-16_ohm_m2": 30.4, "spin_polarisation_of_current_percent": -100}, "structure": {"cell": {"a": 8.627}, "sites": [["Ba", "8c", 0.25, 0.25, 0.25], ["Y", "4a", 0, 0, 0], ["Zr", "4b", 0.5, 0.5, 0.5], ["O", "24e", 0.258, 0, 0]], "relaxed_in": "r²SCAN", "starting_structure": "a calculated one from the Materials Project"}, "ground_state": {"method": "r²SCAN", "program": "dft", "energy_above_hull_meV_per_atom": 92, "magnetic_order": "ferromagnetic"}, "notes_on_the_results": {"notes": ["The mean plasma frequency is 0.02 eV for the majority spin and 1.87 eV for the minority spin, which add in squares. In these sums the two spins have 0.00 and 0.49 states per eV and atom. With one relaxation time, the current's spin polarisation is 100%, in favour of the minority spin.", "The remaining notes are on the crystal's structure and ground state.", "The crystal's carriers and moments are those of holes in its anions' p bands. A functional without exact exchange spreads such holes too far, and so can a hybrid on the same symmetric structure. A real crystal would probably trap them, on single anions or in bonds between two, and not be a magnetic metal."]}, "run_times": {"this_property": ["r²SCAN single point with band energies (10 atoms, 8×8×8 k-mesh, bands at 29 k-points, spin-polarised): 29 s on 4 vCPUs (Intel Xeon).", "r²SCAN single point with band energies, 6 runs (10 atoms, 8×8×8 k-mesh, spin-polarised): from 7 s (bands at 56 k-points) to 33 s (bands at 320 k-points) on 16 vCPUs, summing to 1.8 min.", "BoltzTraP2, band interpolation and Boltzmann transport, 4 runs (10 atoms, 12 bands): from 5 s (29 irreducible k-points) to 7 s (286 irreducible k-points) on 4 vCPUs (AMD EPYC), summing to 22 s.", "Together these used 33 vCPU-minutes."]}}